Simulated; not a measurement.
{"formula": "BaGa4O7", "space_group": "Pmn2_1", "property": "elastic stiffness", "method": {"name": "r²SCAN, from the stresses under strains of about 1% with the atoms relaxed, at 0 K", "program": "dft", "known_error": "In our tests of r²SCAN on semiconductors and insulators without moments, the bulk modulus was typically 6% from the measured one (167 crystals), and the shear modulus 4%, mostly too high (57)."}, "notes": ["The constants are the independent ones, in Voigt's notation, with x along a and y in the plane of a and b.", "The first three moduli are a polycrystal's, as Hill's means of Reuss's and Voigt's bounds, and they give the sound speeds and the Debye temperature. The hydrostatic bulk modulus is a single crystal's, in the limit of zero pressure. The minimum conductivity is Cahill's estimate of what vibrations alone would carry in the same solid fully disordered, at high temperature, and isn't the crystal's.", "An elastically stable crystal can still have unstable vibrations.", "The remaining notes are on the crystal's structure and ground state.", "The gap in r²SCAN is typically 20 to 30% too narrow, by our tests."], "values": {"bulk_modulus_GPa": 41.6, "shear_modulus_GPa": 27.2, "young_modulus_GPa": 67.0, "poisson_ratio": 0.23, "elastically_stable": true, "elastic_constants_GPa": {"C11": 81.9, "C12": 27.9, "C13": 19.7, "C22": 81.5, "C23": 21.6, "C33": 74.4, "C44": 30.3, "C55": 33.6, "C66": 18.7}, "density_g_per_cm3": 5.13, "hydrostatic_bulk_modulus_GPa": 41.5, "bulk_modulus_bounds_GPa": [41.5, 41.8], "shear_modulus_bounds_GPa": [26.6, 27.8], "universal_anisotropy_index": 0.22, "bulk_over_shear_modulus": 1.53, "young_moduli_along_x_y_z_GPa": [70.1, 68.8, 66.6], "linear_compressibilities_along_x_y_z_per_TPa": [7.5, 7.22, 9.36], "longitudinal_sound_speed_km_per_s": 3.9, "transverse_sound_speed_km_per_s": 2.3, "mean_sound_speed_km_per_s": 2.55, "debye_temperature_K": 313, "minimum_lattice_thermal_conductivity_W_per_m_K": 0.8}, "structure": {"cell": {"a": 13.109, "b": 5.237, "c": 4.985}, "sites": [["Ba", "2a", 0, 0.1772, 0], ["Ga", "4b", 0.1172, 0.6782, 0.4955], ["Ga", "4b", 0.249, 0.1871, 0.4841], ["O", "2a", 0, 0.8244, 0.3799], ["O", "4b", 0.1265, 0.7232, 0.8597], ["O", "4b", 0.1282, 0.3399, 0.4109], ["O", "4b", 0.2319, 0.8505, 0.3551]], "relaxed_in": "r²SCAN", "starting_structure": "a calculated one from the Alexandria database"}, "ground_state": {"method": "r²SCAN", "program": "dft", "energy_above_hull_meV_per_atom": 37, "magnetic_order": "none"}, "notes_on_the_results": {"notes": ["The remaining notes are on the crystal's structure and ground state.", "The crystal lies 37 meV per atom above another structure of this formula, one built by analogy with a form of BaFe₄O₇, in space group P6_3/m."]}, "run_times": {"this_property": ["r²SCAN relaxation in a fixed cell for the elastic constants, 7 runs (24 atoms, 60 k-points): from 19 s (3 steps) to 38 s (6 steps) on 16 vCPUs (AMD EPYC), summing to 3.8 min."]}}